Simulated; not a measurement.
{"material": "PtGa2", "structure_type": "space group Fm-3m", "space_group": "Fm-3m (225)", "method": "Plane-wave PAW DFT, on a perfect, fully ordered crystal. r²SCAN, PBEsol and RPBE each relaxed it at 0 K within its space group, and searched its primitive cell for a lower electronic or magnetic state. Each keeps its own lattice. The main method is r²SCAN, whose lattice and moments any further method takes, with no such search. Spin–orbit coupling is left out unless it's named. Each film or square line is a flawless single crystal at 295 K, with the bulk's bands, and with walls that are assumed to scatter every electron diffusely. Grain boundaries, liners, surface states and confinement are left out, so the narrowest widths only show that model's limit. It's solved in the relaxation-time approximation, in which each state takes the transport time of the nearest patch of the Fermi surface in the bulk's full Boltzmann solution for scattering by phonons. A mean is over 192 evenly spread orientations, as for long grains in series.", "lab_check": "This model passed its lab check on elemental metals' films. With diffuse faces the main method differed from 16 measured rises in resistivity of thin single-crystal films, of 6 elemental metals and nearly all from one laboratory, by 39% on average (12 too low), where our limit for passing is 50%, and gave about half of the one magnet's. It differed from 12 less certain values by a factor of 1.5 on average. An earlier study of this model missed a stricter limit on more films. Lines are unchecked. No compound has a firm check.", "conventional_cell_by_method": {"r²SCAN": {"a_A": 5.934}, "PBEsol": {"a_A": 5.9211}, "RPBE": {"a_A": 6.0596}}, "primitive_cell_in_r²SCAN": {"vectors_A": [[0.0, 2.967, 2.967], [2.967, 0.0, 2.967], [2.967, 2.967, 0.0]], "fractional_sites": [["Pt", 0.0, 0.0, 0.0], ["Ga", 0.25, 0.25, 0.25], ["Ga", 0.75, 0.75, 0.75]]}, "doubts": ["Some of these results are doubtful; see the notes after them."], "largest_difference_from_a_fuller_solution_on_the_Cartesian_axes_at_5_to_20_nm_percent": {"r²SCAN": 0.4, "PBEsol": 0.5, "RPBE": 0.4, "r²SCAN with spin–orbit coupling": 0.6}, "widths_nm": [2, 3, 4, 5, 7, 10, 15, 20, 30, 50], "mean_resistivity_uohm_cm": {"r²SCAN": {"bulk": 10.7, "film": [29.1, 23.4, 20.4, 18.5, 16.3, 14.6, 13.2, 12.6, 11.9, 11.4], "line": [50.0, 37.0, 30.4, 26.5, 21.9, 18.4, 15.7, 14.4, 13.1, 12.1]}, "PBEsol": {"bulk": 10.9, "film": [29.2, 23.5, 20.6, 18.7, 16.5, 14.8, 13.4, 12.8, 12.1, 11.6], "line": [50.0, 37.1, 30.5, 26.5, 22.0, 18.5, 15.9, 14.6, 13.3, 12.3]}, "RPBE": {"bulk": 13.7, "film": [32.9, 26.9, 23.8, 21.8, 19.5, 17.7, 16.3, 15.6, 14.9, 14.4], "line": [54.4, 40.9, 34.0, 29.9, 25.1, 21.5, 18.8, 17.4, 16.1, 15.1]}, "r²SCAN with spin–orbit coupling": {"bulk": 11.6, "film": [30.7, 24.8, 21.6, 19.7, 17.4, 15.6, 14.2, 13.5, 12.8, 12.3], "line": [52.5, 38.9, 32.0, 27.9, 23.1, 19.5, 16.7, 15.4, 14.0, 13.0]}}, "least_and_most_of_the_orientations_tried_in_r²SCAN_uohm_cm": {"film": {"5 nm": [15.7, 20.4], "10 nm": [13.3, 15.6], "20 nm": [12.0, 13.0]}, "line": {"5 nm": [21.7, 28.1], "10 nm": [16.4, 19.4], "20 nm": [13.6, 15.0]}}, "by_top_face_in_r²SCAN_uohm_cm": {"(001), with the current along [110]": {"film": {"5 nm": 20.3, "10 nm": 15.6, "20 nm": 13.0}, "line": {"5 nm": 27.6, "10 nm": 18.7, "20 nm": 14.4}}, "(001), with the current at right angles to [110]": {"film": {"5 nm": 20.3, "10 nm": 15.6, "20 nm": 13.0}, "line": {"5 nm": 27.6, "10 nm": 18.7, "20 nm": 14.4}}, "(110), with the current along [1-10]": {"film": {"5 nm": 15.7, "10 nm": 13.3, "20 nm": 12.0}, "line": {"5 nm": 27.6, "10 nm": 18.7, "20 nm": 14.4}}, "(110), with the current at right angles to [1-10]": {"film": {"5 nm": 17.6, "10 nm": 14.4, "20 nm": 12.6}, "line": {"5 nm": 27.6, "10 nm": 19.2, "20 nm": 14.7}}, "(111), with the current along [10-1]": {"film": {"5 nm": 19.3, "10 nm": 14.8, "20 nm": 12.6}, "line": {"5 nm": 28.1, "10 nm": 19.0, "20 nm": 14.6}}, "(111), with the current at right angles to [10-1]": {"film": {"5 nm": 19.3, "10 nm": 14.8, "20 nm": 12.6}, "line": {"5 nm": 25.8, "10 nm": 18.0, "20 nm": 14.2}}}, "mean_resistivity_of_a_10_nm_line": {"range_across_methods_as_percent_of_their_mean": 16.0, "over_copper's_in_the_same_functional": {"r²SCAN": 2.26, "PBEsol": 2.31, "RPBE": 2.48, "r²SCAN with spin–orbit coupling": 2.4}}, "mean_resistivity_of_a_5_nm_line": {"range_across_methods_as_percent_of_their_mean": 12.0, "over_copper's_in_the_same_functional": {"r²SCAN": 1.82, "PBEsol": 1.85, "RPBE": 1.94, "r²SCAN with spin–orbit coupling": 1.92}}, "notes_on_the_results": {"doubts": ["In r²SCAN with spin–orbit coupling the program warned that its phonons hadn't converged with their meshes."]}, "run_times": ["r²SCAN relaxation of the crystal, with a search for lower electronic states, in the DFT code (3 atoms): 51 s on 32 vCPUs (Intel Xeon).", "PBEsol relaxation of the crystal, with a search for lower electronic states, in the DFT code (3 atoms): 12 s on 32 vCPUs (AMD EPYC).", "RPBE relaxation of the crystal, with a search for lower electronic states, in the DFT code (3 atoms): 13 s on 32 vCPUs (AMD EPYC).", "r²SCAN phonons and phonon-limited resistivity, in the DFT code (3 atoms): 167 s on 32 vCPUs (AMD EPYC).", "PBEsol phonons and phonon-limited resistivity, in the DFT code (3 atoms): 214 s on 32 vCPUs (AMD EPYC 9755).", "RPBE phonons and phonon-limited resistivity, in the DFT code (3 atoms): 191 s on 32 vCPUs (AMD EPYC 9755).", "r²SCAN with spin–orbit coupling phonons and phonon-limited resistivity, in the DFT code (3 atoms): 1,547 s on 32 vCPUs (Intel Xeon)."]}